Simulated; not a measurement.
{"formula": "MgCd2Te3", "space_group": "Cc", "property": "point defect", "of": {"defect": "Te on Cd's site", "site": ["Cd", "4a", 0.0013, 0.4166, 0.0012]}, "method": {"name": "HSE06 supercell at one k-point, with the atoms held where r²SCAN+rVV10 left them after a search in PBEsol, and corrected for its size", "program": "VASP 6.6.1, with our DFT code for the band gap and the permittivities, and pydefect 0.10.1 for the correction", "known_error": "This sort of defect wasn't checked systematically, but donors' levels deeper than 0.1 eV were 0.3 eV from measured ones on average, and anion vacancies' 0.5 eV."}, "notes": ["Charges from +4 to −2 were calculated, in a supercell of 48 atoms whose images lie 12.1 Å apart. There, at one mean-value k-point, away from Γ, VASP relaxed 27 defect structures with PBEsol, and then, with r²SCAN+rVV10, the best at each charge that the defect held. A relaxation stops, often at its first step in the second functional, once it is predicted to gain under 4 meV more in the first or 8 meV in the second, and that gain is counted. One that runs out of steps may have up to 50 meV left. The size correction (after Kumagai and Oba) uses a static permittivity of 9.1 to 9.2 by axis. Of two sites it is on the one that is lowest at a charge of +4, by 0.01 eV in PBEsol. Its other charges were started only there, and on another site its levels may differ.", "Only the nearest neighbours are listed, so longer bonds may be left out.", "The remaining notes are on the crystal's structure and ground state.", "The gap in r²SCAN+rVV10 is typically 20 to 30% too narrow, by our tests.", "With spin–orbit coupling a gap in r²SCAN+rVV10 is usually too narrow, so it needn't be nearer the real one than the gap without."], "caution": "Some of these results are doubtful; see the notes after them.", "structure": {"cell": {"a": 7.946, "b": 13.766, "c": 7.953, "beta": 109.47}, "sites": [["Mg", "4a", 0, 0.0829, 0], ["Cd", "4a", 0.0007, 0.2493, 0.5018], ["Cd", "4a", 0.0013, 0.4166, 0.0012], ["Te", "4a", 0.3715, 0.0836, 0.1244], ["Te", "4a", 0.3776, 0.2522, 0.6251], ["Te", "4a", 0.3784, 0.4189, 0.1291]], "relaxed_in": "r²SCAN+rVV10", "starting_structure": "a calculated one from the Alexandria database"}, "values": {"host_band_gap_eV": 2.15, "stable_charges": [2, 1, 0, -2], "further_charges_may_be_stable": true, "transition_levels": [{"charges": "+2/+1", "above_valence_band_eV": 0.26, "below_conduction_band_eV": 1.89}, {"charges": "+1/0", "above_valence_band_eV": 0.6, "below_conduction_band_eV": 1.54}, {"charges": "0/-2", "above_valence_band_eV": 1.57, "below_conduction_band_eV": 0.58}]}, "ground_state": {"method": "r²SCAN+rVV10", "program": "our DFT code", "energy_above_hull_meV_per_atom": 2, "magnetic_order": "none"}, "notes_on_the_results": {"notes": ["VASP then ran HSE06 on five of the defect's structures and on the perfect cell, with the atoms held. Those are the states that were stable in r²SCAN or might become so, and the hybrid hasn't tested any other charge. The valence-band top is the perfect cell's highest level, moved by r²SCAN's step from its k-point to the true top, and the gap of 2.1 eV is HSE06's by our DFT code. These values leave out spin–orbit coupling, which narrows the ground state's gap by 0.26 eV.", "As the Fermi level rises through the gap, the defect's charge goes from +2 to +1, then 0, then −2. (+2/+1) lies 0.26 eV above the valence-band top and 1.89 eV below the conduction-band bottom. (+1/0) lies 0.60 eV above the valence-band top and 1.54 eV below the conduction-band bottom. (0/−2) lies 1.57 eV above the valence-band top and 0.58 eV below the conduction-band bottom. It takes more than one electron at once, but there the charge −1 lies 0.01 eV higher, so near that a negative U isn't shown.", "Counting from the valence-band top, the study from r²SCAN+rVV10's energies, in the same gap, has (+2/+1) at 0.23 eV; (+1/0) at 0.65 eV; (0/−1) at 1.46 eV; (−1/−2) at 1.54 eV.", "At a charge of +2, it has 4 Te at 2.94 to 3.00 Å, where Cd had 4 Te at 2.83 Å. At a charge of +1, with one unpaired electron and 88% of the atoms' spin on two Te, it has 4 Te at 2.93 to 3.38 Å, where Cd had 4 Te at 2.83 Å, and lies 0.7 Å off the site. At a charge of 0, it has 3 Te at 2.93 to 2.98 Å, where Cd had 4 Te at 2.83 Å (of which 1 Te is now 3.75 Å away), and lies 1.1 Å off the site. At a charge of −2, it has 2 Te at 2.83 to 3.16 Å and 2 Mg at 2.89 to 2.92 Å, where Cd had 4 Te at 2.83 Å (of which 2 Te are now 3.86 to 3.92 Å away), and lies 1.8 Å off the site, and one Te atom has moved 1.4 Å away from the defect's site.", "That near the valence-band top, and at so high a charge, (+2/+1) may not lie in the gap at all, given the error of the correction for the cell's size."]}, "run_times": {"this_property": ["Our DFT code, r²SCAN single point, 2 runs (12 atoms): 16 s (3×3×3 k-mesh) and 43 s (96 k-points) on 4 vCPUs (Intel Xeon 6975P-C).", "Our DFT code, r²SCAN single point with band energies, 3 runs (12 atoms): from 18 s (3×3×3 k-mesh, bands at 5 k-points) to 40 s (3×3×3 k-mesh, bands at 80 k-points) on 4 vCPUs, summing to 88 s.", "Our DFT code, HSE06 single point (12 atoms, 3×3×3 k-mesh): 2.4 min on 16 vCPUs (AMD EPYC).", "Our DFT code, r²SCAN DFPT Γ-point phonons, permittivity and Born charges with their ground state (12 atoms, 36 k-points, 180-point k-mesh for the density and further k-points of its own for the field's response): 11 s on one H100 GPU.", "pydefect, finite-size charge corrections, 30 runs: 1 to 3 s each on 4 vCPUs (AMD EPYC), summing to 75 s.", "Its runs, timed or not, include those on the perfect crystal, and the semilocal search for the defect's structures."]}}